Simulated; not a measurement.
{"material": "amorphous SiO₂/largely crystalline HfO₂ with an oxide layer of 50% Al and 50% Mg", "family": "dipole layers between amorphous silica and largely crystalline hafnia", "design": {"dopant": "Al", "codopant": "Mg", "share": 50}, "added_cations_1e14_per_cm2": {"Al": 3.63, "Mg": 3.63}, "method": "Learned potentials made this structure. NEP89 quenched the two films, and PET-MAD relaxed them, and then, with every mass set to 25 u, melted the middle of the stack at 5000 K, held it at 3200 K for 4.5 ps, cooled it to 1400 K in 9 ps and then to 100 K, and relaxed it. r²SCAN at 500 eV (PAW, Γ point, dipole correction) then relaxed it for up to 12 steps, towards 0.12 eV/Å. Atoms tagged 0 stayed where the potentials put them, and those tagged 2 moved as one body. The undoped stacks' and crystalline oxides' values were calculated beforehand in the DFT code, with the same PAW files. A threshold shift is the vacuum step of a blank, which is the same stack with a layer of HfO₂, less this stack's.", "check_against_measurements": "This method missed its check: for six elements, differences between mean shifts were 0.32 V off, where 0.25 was allowed and predicting no change gives 0.44. That supports a large change's direction, and not its size. The other quantities are unchecked. Measured with Al alone, in other stacks: +40 mV for each 10¹⁴/cm² (Suarez-Segovia et al., IEEE Electron Device Letters), and +0.12 V for 0.56 nm of its oxide (Zheng et al., IEEE Transactions on Electron Devices, 2022).", "limits": "There is no silicon channel, gate metal or fixed charge, and the layer was put at the interface by hand. The potentials have no explicit long-range electrostatics. PET-MAD's energies favour large dipoles more than r²SCAN's do, so it probably exaggerates differences between layers. The slab's free faces can set its gap. The melt's height is fixed by an assumed volume for each oxide, which the added thickness mostly repeats.", "note": "This is one small glass. Its step scatters from glass to glass by 0.6 to 1.2 V, depending on the layer, so only the mean of many is a prediction. A state's shares are as the DFT code divides it among the atoms, and another division would give other shares.", "zero_of_the_shifts": "The blank only adds HfO₂ to HfO₂, which should shift nothing, yet its vacuum step lies 0.26 ± 0.05 V from that of the stack with no layer, for an unknown cause. So the zero of these shifts is unsure by about that much, and those from the blank were mostly more negative than the measured ones.", "threshold_shift_of_all_cells_V": {"mean": -0.264, "standard_error": 0.083, "cells": 128, "mean_from_the_stack_with_no_layer": 0.0}, "r2SCAN": {"vacuum_step_hafnia_less_silica_eV": -0.965, "slab_gap_eV": 4.156, "highest_filled_state_shares": {"Si": 0.0, "O": 0.95, "Hf": 0.03, "Al": 0.02, "Mg": 0.0}, "lowest_empty_state_shares": {"Si": 0.0, "O": 0.47, "Hf": 0.52, "Al": 0.0, "Mg": 0.0}, "threshold_shift_V": -0.579, "largest_force_left_eV_per_angstrom": 0.066, "dopants": {"Al": {"effective_coordination_number": 4.51, "oxygen_bond_angstrom": 1.819, "share_of_its_oxygens_on_Si": 0.24, "share_of_its_oxygens_on_Hf": 0.76}, "Mg": {"effective_coordination_number": 4.22, "oxygen_bond_angstrom": 1.995, "share_of_its_oxygens_on_Si": 0.41, "share_of_its_oxygens_on_Hf": 0.65}}, "Si_O_Si_bridges": 44, "oxygens_on_one_Si": 8, "O_O_bonds": 0}, "structure_from_the_learned_potentials": {"cell_angstrom": [10.5, 10.5, 28.0], "elements": "Si O Si Si Si O O O O Si O O Si O O O O O Si O O Si O O Si Si O Si O Si O O O O Si O O Si O Si O O O Si Si O Si Si Si O Si O O O Si O O O O O O O O Si O O O O O Si O O Hf O Hf O O O O O O Hf O O O Hf Hf O Hf O O Hf Hf Hf O O Hf O Hf O O Hf Hf Hf O Hf O O O Hf O O Hf Hf Hf O O O O O O Hf O O Hf O O O O O O O O O O Hf O O Hf Hf O O O O O O O O O Al Mg Al O Al O O Mg O Mg Al Mg O", "tags": "000010011100010000011100110110011101101110000110110000111001101111001000221212122212212122222111211121122122221122122121122111222221111112111111111111111111111111", "positions_angstrom": [[8.664, 9.329, 6.179], [10.185, 8.838, 6.118], [7.684, 6.596, 6.032], [7.259, 2.282, 8.458], [9.42, 1.428, 12.477], [2.057, 10.131, 6.1], [5.978, 1.662, 7.664], [2.368, 6.054, 11.452], [4.508, 7.5, 11.936], [2.716, 2.317, 9.098], [9.453, 3.037, 5.185], [3.985, 9.291, 7.575], [4.941, 5.082, 6.205], [9.988, 9.977, 9.491], [10.035, 4.465, 7.434], [1.264, 8.725, 8.163], [8.048, 9.364, 7.699], [1.68, 3.224, 8.231], [7.469, 8.053, 8.498], [4.464, 10.135, 12.648], [3.496, 7.397, 9.47], [3.67, 10.126, 14.073], [6.226, 5.941, 5.689], [8.746, 0.332, 5.568], [5.165, 4.336, 9.151], [3.84, 6.542, 10.82], [8.416, 2.32, 7.342], [8.486, 10.268, 10.036], [4.109, 3.153, 9.27], [5.539, 1.998, 6.118], [4.389, 0.881, 5.848], [5.794, 2.793, 14.252], [1.354, 9.335, 11.14], [7.824, 8.724, 9.973], [3.386, 0.126, 6.889], [2.14, 1.867, 10.474], [0.53, 4.846, 9.9], [2.026, 5.938, 6.052], [8.672, 0.328, 11.57], [5.233, 8.993, 11.798], [6.696, 3.664, 9.146], [6.88, 1.986, 5.195], [7.811, 8.13, 5.43], [4.512, 8.522, 8.876], [0.859, 4.606, 8.348], [7.724, 1.086, 9.465], [9.758, 4.228, 13.069], [1.22, 8.806, 6.542], [0.775, 6.02, 10.956], [4.861, 5.341, 10.42], [9.922, 4.499, 5.805], [8.8, 5.603, 5.41], [1.813, 5.718, 7.653], [5.887, 7.891, 8.357], [0.861, 9.673, 12.688], [0.071, 5.514, 12.363], [6.722, 8.881, 12.439], [4.932, 5.23, 7.808], [3.539, 5.602, 5.586], [2.135, 9.74, 13.663], [8.211, 4.329, 13.357], [0.9, 5.006, 5.289], [4.986, 9.382, 10.21], [0.655, 8.87, 9.703], [0.234, 7.348, 10.211], [0.419, 0.783, 12.725], [4.967, 3.49, 5.894], [1.839, 7.519, 5.799], [10.01, 2.927, 12.027], [8.409, 1.913, 5.771], [7.998, 6.759, 7.646], [3.024, 1.074, 8.133], [6.215, 5.203, 21.289], [7.326, 3.453, 20.999], [4.266, 10.395, 18.724], [10.048, 10.45, 20.801], [0.742, 5.226, 19.212], [7.657, 1.704, 22.813], [6.705, 7.165, 14.659], [4.848, 1.7, 22.765], [10.047, 3.446, 20.797], [3.55, 10.45, 22.388], [3.446, 4.823, 18.617], [2.078, 10.449, 20.996], [7.328, 10.455, 20.999], [4.677, 6.62, 18.714], [0.963, 1.7, 21.278], [5.977, 5.189, 19.181], [0.965, 8.7, 21.281], [2.406, 8.701, 22.811], [2.405, 1.703, 22.804], [8.802, 3.45, 22.386], [0.964, 5.199, 21.279], [0.508, 0.236, 17.775], [0.722, 9.124, 16.394], [8.982, 0.186, 17.828], [6.215, 8.704, 21.287], [3.933, 5.275, 14.65], [9.862, 6.706, 18.705], [0.569, 6.792, 17.142], [4.799, 10.453, 20.805], [5.0, 3.39, 18.602], [3.94, 7.048, 15.538], [8.802, 10.452, 22.388], [7.659, 5.201, 22.815], [8.223, 3.394, 17.608], [10.1, 1.701, 22.757], [4.849, 5.202, 22.764], [2.077, 6.95, 20.997], [6.212, 1.703, 21.288], [3.213, 7.385, 17.453], [2.176, 3.422, 16.416], [3.551, 6.949, 22.389], [3.548, 3.45, 22.388], [7.386, 9.581, 17.575], [10.045, 6.949, 20.797], [4.848, 8.7, 22.761], [5.724, 8.685, 19.056], [2.406, 5.2, 22.81], [0.319, 1.262, 16.014], [6.828, 2.486, 18.759], [8.804, 6.951, 22.389], [7.658, 8.707, 22.814], [8.247, 7.814, 17.756], [1.67, 3.654, 18.401], [4.89, 3.06, 16.683], [4.797, 6.951, 20.804], [10.1, 5.198, 22.754], [4.797, 3.45, 20.806], [2.078, 3.452, 20.992], [10.1, 8.696, 22.757], [4.23, 8.878, 14.945], [7.706, 2.073, 16.09], [8.494, 5.357, 18.095], [3.871, 1.779, 18.957], [7.99, 8.433, 13.932], [10.246, 3.436, 17.348], [7.327, 6.954, 21.004], [3.931, 3.25, 14.866], [7.574, 6.386, 16.294], [1.082, 1.772, 19.007], [0.583, 8.551, 19.076], [5.638, 0.089, 17.283], [10.104, 8.855, 13.321], [9.202, 7.135, 15.138], [7.562, 4.443, 15.937], [1.903, 6.956, 14.809], [2.534, 3.383, 13.423], [7.765, 9.669, 15.521], [7.466, 3.196, 14.546], [8.99, 0.738, 15.53], [1.674, 8.231, 17.683], [0.119, 3.983, 14.433], [0.575, 3.005, 15.822], [3.887, 1.021, 14.867], [8.578, 1.666, 13.813], [2.068, 5.304, 13.703], [5.579, 6.655, 16.906], [5.754, 1.428, 15.863], [0.386, 7.582, 15.509], [1.648, 2.291, 12.17], [2.504, 9.876, 18.049]]}, "structure_after_r2SCAN": {"cell_angstrom": [10.5, 10.5, 28.0], "elements": "Si O Si Si Si O O O O Si O O Si O O O O O Si O O Si O O Si Si O Si O Si O O O O Si O O Si O Si O O O Si Si O Si Si Si O Si O O O Si O O O O O O O O Si O O O O O Si O O Hf O Hf O O O O O O Hf O O O Hf Hf O Hf O O Hf Hf Hf O O Hf O Hf O O Hf Hf Hf O Hf O O O Hf O O Hf Hf Hf O O O O O O Hf O O Hf O O O O O O O O O O Hf O O Hf Hf O O O O O O O O O Al Mg Al O Al O O Mg O Mg Al Mg O", "tags": "000010011100010000011100110110011101101110000110110000111001101111001000221212122212212122222111211121122122221122122121122111222221111112111111111111111111111111", "positions_angstrom": [[8.664, 9.329, 6.179], [10.185, 8.838, 6.118], [7.684, 6.596, 6.032], [7.259, 2.282, 8.458], [9.368, 1.435, 12.376], [2.057, 10.131, 6.1], [5.978, 1.662, 7.664], [2.328, 6.088, 11.389], [4.432, 7.575, 11.904], [2.717, 2.314, 9.093], [9.453, 3.037, 5.185], [3.985, 9.291, 7.575], [4.941, 5.082, 6.205], [9.988, 10.006, 9.447], [10.035, 4.465, 7.434], [1.264, 8.725, 8.163], [8.048, 9.364, 7.699], [1.68, 3.224, 8.231], [7.469, 8.053, 8.498], [4.427, 10.257, 12.524], [3.49, 7.398, 9.439], [3.665, 10.233, 13.96], [6.226, 5.941, 5.689], [8.746, 0.332, 5.568], [5.157, 4.342, 9.159], [3.817, 6.565, 10.801], [8.416, 2.32, 7.342], [8.481, 10.249, 9.996], [4.097, 3.165, 9.272], [5.539, 1.998, 6.118], [4.389, 0.881, 5.848], [5.748, 2.835, 13.981], [1.347, 9.339, 11.105], [7.859, 8.69, 9.961], [3.386, 0.126, 6.889], [2.136, 1.813, 10.447], [0.503, 4.859, 9.88], [2.026, 5.938, 6.052], [8.655, 0.256, 11.542], [5.164, 9.068, 11.729], [6.688, 3.666, 9.142], [6.88, 1.986, 5.195], [7.811, 8.13, 5.43], [4.512, 8.522, 8.876], [0.859, 4.606, 8.348], [7.723, 1.081, 9.454], [9.676, 4.238, 12.913], [1.22, 8.806, 6.542], [0.738, 6.058, 10.903], [4.844, 5.364, 10.419], [9.922, 4.499, 5.805], [8.8, 5.603, 5.41], [1.813, 5.718, 7.653], [5.887, 7.891, 8.357], [0.872, 9.698, 12.648], [0.011, 5.546, 12.281], [6.661, 8.945, 12.288], [4.932, 5.23, 7.808], [3.539, 5.602, 5.586], [2.137, 9.853, 13.592], [8.123, 4.361, 13.122], [0.9, 5.006, 5.289], [4.951, 9.439, 10.148], [0.639, 8.891, 9.678], [0.179, 7.377, 10.17], [0.348, 0.78, 12.655], [4.967, 3.49, 5.894], [1.839, 7.519, 5.799], [9.952, 2.921, 11.876], [8.409, 1.913, 5.771], [7.998, 6.759, 7.646], [3.024, 1.074, 8.133], [6.136, 5.274, 20.972], [7.248, 3.524, 20.681], [4.157, 10.506, 18.425], [9.969, 10.521, 20.484], [0.693, 5.286, 18.895], [7.579, 1.775, 22.495], [6.562, 7.186, 14.445], [4.77, 1.771, 22.447], [9.968, 3.517, 20.479], [3.472, 10.521, 22.07], [3.371, 4.886, 18.344], [2.0, 10.52, 20.678], [7.25, 10.526, 20.682], [4.542, 6.639, 18.425], [0.885, 1.771, 20.96], [5.903, 5.242, 18.868], [0.886, 8.771, 20.963], [2.328, 8.772, 22.493], [2.327, 1.774, 22.486], [8.724, 3.521, 22.068], [0.886, 5.27, 20.961], [0.396, 0.212, 17.591], [0.607, 9.202, 16.103], [8.859, 0.191, 17.591], [6.137, 8.775, 20.97], [3.903, 5.344, 14.378], [9.812, 6.75, 18.374], [0.463, 6.874, 16.787], [4.72, 10.524, 20.487], [4.92, 3.449, 18.32], [3.924, 7.121, 15.254], [8.724, 10.523, 22.07], [7.581, 5.272, 22.497], [8.154, 3.406, 17.409], [10.022, 1.772, 22.44], [4.771, 5.273, 22.446], [1.998, 7.021, 20.679], [6.134, 1.774, 20.97], [3.124, 7.421, 17.14], [2.108, 3.449, 16.189], [3.473, 7.02, 22.071], [3.47, 3.521, 22.07], [7.245, 9.595, 17.37], [9.967, 7.02, 20.48], [4.77, 8.771, 22.443], [5.667, 8.779, 18.768], [2.327, 5.271, 22.492], [0.216, 1.275, 15.833], [6.694, 2.463, 18.546], [8.726, 7.022, 22.071], [7.58, 8.778, 22.497], [8.148, 7.835, 17.488], [1.617, 3.664, 18.164], [4.875, 3.187, 16.404], [4.719, 7.022, 20.486], [10.022, 5.269, 22.436], [4.719, 3.521, 20.488], [1.999, 3.523, 20.675], [10.022, 8.766, 22.439], [4.259, 8.99, 14.795], [7.609, 2.106, 15.907], [8.432, 5.378, 17.838], [3.686, 1.891, 18.601], [7.871, 8.425, 13.786], [10.16, 3.45, 17.142], [7.248, 7.025, 20.687], [3.904, 3.33, 14.613], [7.484, 6.379, 16.086], [0.98, 1.788, 18.753], [0.507, 8.619, 18.747], [5.544, 0.174, 17.024], [10.217, 8.781, 13.35], [9.074, 7.115, 14.902], [7.524, 4.451, 15.712], [1.873, 7.07, 14.535], [2.431, 3.459, 13.248], [7.641, 9.693, 15.31], [7.41, 3.226, 14.332], [8.887, 0.743, 15.406], [1.584, 8.268, 17.319], [-0.003, 3.963, 14.276], [0.503, 2.993, 15.638], [3.838, 1.132, 14.728], [8.504, 1.719, 13.676], [2.001, 5.362, 13.558], [5.49, 6.684, 16.653], [5.698, 1.504, 15.633], [0.276, 7.728, 15.099], [1.54, 2.317, 12.078], [2.437, 9.9, 17.753]]}, "run_times": ["melt and quench of 2 cells with the learned potential PET-MAD, 64 runs (162 atoms): 2,383 to 5,736 s each on 4 vCPUs (AMD EPYC, Intel Xeon).", "r²SCAN relaxation, 128 runs (162 atoms): 90 to 1,083 s each on 16 vCPUs (AMD EPYC, Intel Xeon).", "HSE06 single point, 4 runs (162 atoms): 473 to 665 s each on 16 vCPUs (AMD EPYC, Intel Xeon)."]}